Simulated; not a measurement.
{"formula": "Sc3Se4", "space_group": "C2/m", "property": "electron–phonon coupling and superconductivity", "method": {"name": "Harmonic phonons and their coupling to the electrons by linear response in r²SCAN, without spin–orbit coupling, and then the isotropic Eliashberg equations, with an assumed μ* of 0.13, the conventional value (arXiv:cond-mat/9604124), which we take at the phonons' root mean square energy", "program": "dft", "known_error": "In our tests on 39 superconductors it gave 0.3 to 5.5 times the measured transition temperature, and typically 1.3 times, on 20 its λ was typically 1.5 times the value inferred from experiment, and a few metals that hardly superconduct, or don't, got transitions of up to 12 K."}, "notes": ["The mesh of phonons stands for a supercell 12 Å wide. The electrons' smearing of 0.4 eV, with which the phonons were calculated, can hide a weak charge-density wave. For the sums over the Fermi surface, the phonons and their coupling were interpolated onto a much denser mesh.", "The anisotropic transition temperature is from equations that let the gap vary over the Fermi surface, and follow the density of states away from the Fermi level.", "A transition temperature of zero means that none was found down to 0.1 K."], "caution": "Some of these results are doubtful; see the notes after them.", "structure": {"cell": {"a": 12.784, "b": 3.842, "c": 6.662, "beta": 101.11}, "sites": [["Sc", "2a", 0, 0, 0], ["Sc", "4i", 0.2483, 0, 0.7438], ["Se", "4i", 0.1271, 0, 0.3695], ["Se", "4i", 0.3759, 0, 0.1259]], "relaxed_in": "r²SCAN", "starting_structure": "a guess, made by putting other elements into another crystal's structure, and relaxing or resizing it with learned potentials"}, "values": {"electron_phonon_coupling_lambda": 0.27, "lambda_by_the_element_that_moves": {"Sc": 0.12, "Se": 0.15}, "three_lowest_branches_share_of_lambda_percent": 12, "most_strongly_coupled_share_of_the_zone_that_gives_half_of_lambda_percent": 36, "superconducting_temperature_K": 0.0, "superconducting_temperature_at_other_mu_star_K": {"0.10": 0, "0.16": 0}, "superconducting_temperature_anisotropic_K": 0.1, "sommerfeld_coefficient_with_phonon_enhancement_mJ_per_K2_per_mol_of_formula_units": 7.2, "states_of_both_spins_at_fermi_level_per_eV_per_atom": 0.35, "plasma_energy_eV": 3.1, "root_mean_square_fermi_speed_1e6_m_per_s": 0.49, "coupling_weighted_logarithmic_mean_phonon_energy_meV": 19, "coupling_weighted_root_mean_square_phonon_energy_meV": 22, "lambda_times_mean_square_phonon_energy_meV2": 130, "phonon_energy_below_which_half_of_lambda_lies_meV": 21, "highest_phonon_energy_meV": 35}, "ground_state": {"method": "r²SCAN", "program": "dft", "energy_above_hull_meV_per_atom": 0, "magnetic_order": "none"}, "notes_on_the_results": {"notes": ["With an eighth of the points on the mesh for the Fermi surface, λ comes out within 1%. The full mesh's density of states is within 3% of the converged one. The phonons' own mesh wasn't refined. The phonons were calculated directly at none of the wavevectors that would double the primitive cell, so an instability there could be missed.", "A run warned that the anisotropic equations gave gaps of both signs. An assumed μ* can then stand for too little repulsion, so their transition temperature may be too high."]}, "run_times": {"this_property": ["r²SCAN single point (7 atoms, 72 k-points): 8 s on 4 vCPUs (Intel Xeon).", "r²SCAN single point (7 atoms, 640 k-points): 15 s on 16 vCPUs (Intel Xeon).", "r²SCAN relaxation (7 atoms, 240 k-points, 2 steps): 8 s on 16 vCPUs (Intel Xeon).", "r²SCAN DFPT electron–phonon coupling with its ground state, Boltzmann resistivity and Eliashberg equations (7 atoms, 243 k-points, 9-point q-mesh, 4,608-point fine k- and q-mesh): 22 min on 60 vCPUs (AMD EPYC).", "Together these used 22 vCPU-hours."]}}